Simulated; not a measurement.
{"formula": "Ho2CrO6", "space_group": "C2/c", "property": "band gap", "method": {"name": "HSE06, without phonons or spin–orbit coupling", "program": "our DFT code", "known_error": "We have no test on chromates, and in our tests on 35 oxides of other early transition metals with wide gaps, HSE06 lay 1.0 eV above the measured edge of absorption on average."}, "notes": ["The chromate ion also absorbs light below this gap, by an excitation within the ion, so the gap is no edge of absorption.", "Real 4f levels can lie within the gap, and absorb light below it.", "Coordinates of k are in the reciprocal axes of the conventional cell.", "The remaining notes are on the crystal's structure and ground state.", "Ho is calculated as trivalent, with its 4f electrons held in the core, so their moment and levels are left out. Its PAW file is pslibrary's, regenerated with an added f projector that was set by agreement with VASP."], "caution": "The crystal's structure or ground state is in some doubt; see the notes after the results.", "values": {"band_gap_eV": 3.05, "gap_type": "direct", "valence_top_at": "zone-boundary point k = (1, 0, 0)", "conduction_bottom_at": "zone-boundary point k = (1, 0, 0)", "least_direct_gap_eV": 3.05}, "structure": {"cell": {"a": 13.15, "b": 4.303, "c": 8.054, "beta": 108.65}, "sites": [["Ho", "8f", 0.1753, 0.0124, 0.086], ["Cr", "4e", 0, 0.4567, 0.25], ["O", "8f", -0.0006, 0.2286, 0.4138], ["O", "8f", 0.1063, 0.3259, 0.8069], ["O", "8f", 0.2406, 0.4685, 0.6216]], "relaxed_in": "r²SCAN", "starting_structure": "a calculated one from the Open Quantum Materials Database"}, "ground_state": {"method": "r²SCAN", "program": "our DFT code", "energy_above_hull_meV_per_atom": 35, "band_gap_eV": 2.01, "magnetic_order_without_4f_moments": "none"}, "notes_on_the_results": {"notes": ["The remaining notes are on the crystal's structure and ground state.", "The crystal lies 35 meV per atom above another structure of this formula, one from our own calculations in space group P2_1/m."]}, "run_times": {"this_property": ["Our DFT code, HSE06 single point with band energies (18 atoms, 60 k-points, bands at 5 k-points): 4.2 min on 16 vCPUs (Intel Xeon)."]}}